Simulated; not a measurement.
{"formula": "Ag3ZnF6", "space_group": "P2_1/c", "property": "Bader charges", "method": {"name": "r²SCAN, with Bader's analysis of the density", "program": "our DFT code", "known_error": "In our tests on over 100 crystals, our DFT code's and VASP's mean charges of an element differed by 0.01 e in the median, and by about 0.3 e at most, in perchlorates, where our DFT code's match a calculation with all the electrons."}, "notes": ["Sites are numbered by element in the order of the structure's list, and are given only where an element's atoms differ by 0.05 e or more.", "A Bader charge is not an oxidation state: in a salt it's usually smaller, and in an alloy it also counts how the atoms share the space.", "Our own script averages the atoms' charges, and gives any maximum of the density on a bond between two like atoms of a non-metal or metalloid to those atoms.", "The remaining notes are on the crystal's structure and ground state.", "r²SCAN can choose the wrong magnetic order, or give one to a crystal that really has none."], "caution": "The crystal's structure or ground state is in some doubt; see the notes after the results.", "values": {"mean_charges_e": {"Ag": 0.95, "Zn": 1.53, "F": -0.73}, "charges_of_unlike_sites_e": {"Ag1": 1.2, "Ag2": 0.82}, "mean_basin_volumes_Å3": {"Ag": 17.3, "Zn": 8.3, "F": 12.6}}, "structure": {"cell": {"a": 5.454, "b": 5.71, "c": 10.047, "beta": 119.99}, "sites": [["Ag", "2a", 0, 0, 0], ["Ag", "4e", 0.2711, 0.0609, 0.7555], ["Zn", "2d", 0.5, 0, 0.5], ["F", "4e", 0.1838, 0.035, 0.2884], ["F", "4e", 0.2596, 0.6974, 0.0635], ["F", "4e", 0.373, 0.203, 0.0629]], "relaxed_in": "r²SCAN", "starting_structure": "a calculated one from the Alexandria database"}, "ground_state": {"method": "r²SCAN", "program": "our DFT code", "energy_above_hull_meV_per_atom": 15, "magnetic_order": "antiferromagnetic"}, "notes_on_the_results": {"notes": ["The remaining notes are on the crystal's structure and ground state.", "Without a U, the gap in r²SCAN of a compound with moments on an open d shell can be several times too narrow."]}, "run_times": {"this_property": ["Our DFT code, r²SCAN single point with Bader charges (40 atoms, 80 k-points, spin-polarised): 2.3 min on 16 vCPUs (AMD EPYC)."]}}